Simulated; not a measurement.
{"formula": "Au2(SeO3)2(SeO4)", "space_group": "Cmc2_1", "property": "point defect", "of": {"defect": "Co on Au's site"}, "method": {"name": "HSE06 supercell at one k-point, with the atoms held where r²SCAN+rVV10 left them after a search in PBEsol, and corrected for its size", "program": "VASP 6.6.1, with our DFT code for the band gap and the permittivities, and pydefect 0.10.1 for the correction", "known_error": "Twelve levels of V to Ni in five semiconductors, none an oxide or halide, lay 0.2 eV too near the valence band on average and up to 0.75."}, "notes": ["Charges from +4 to −2 were calculated, in a supercell of 90 atoms whose images lie 10.4 Å apart. There, at one mean-value k-point, away from Γ, VASP relaxed 40 defect structures with PBEsol, and then, with r²SCAN+rVV10, the best at each charge that the defect held. A relaxation stops, often at its first step in the second functional, once it is predicted to gain under 4 meV more in the first or 8 meV in the second, and that gain is counted. One that runs out of steps may have up to 50 meV left. The size correction (after Kumagai and Oba) uses a static permittivity of 4.3 to 8.4 by axis.", "Where Co has a partly filled d or f shell, its levels are less sure, since its structures and spins come from semilocal functionals, and a hybrid too can misplace such a shell.", "Only the nearest neighbours are listed, so longer bonds may be left out.", "The remaining notes are on the crystal's structure and ground state.", "In our tests on compounds of Rh, Ir, Pd, Pt or Au with oxygen or a halogen, the gap in r²SCAN+rVV10 was typically 30 to 50% narrower than HSE06's, which may itself be too wide."], "caution": "Some of these results are doubtful; see the notes after them.", "values": {"host_band_gap_eV": 2.67, "stable_charges": [0, -1], "further_charges_may_be_stable": true, "transition_levels": [{"charges": "0/-1", "above_valence_band_eV": 1.97, "below_conduction_band_eV": 0.7}]}, "structure": {"cell": {"a": 16.738, "b": 6.293, "c": 8.269}, "sites": [["Au", "8b", 0.1597, 0.0324, 0], ["Se", "4a", 0, 0.1351, 0.6558], ["Se", "8b", 0.1605, 0.4587, 0.3785], ["O", "4a", 0, 0.2349, 0.476], ["O", "4a", 0, 0.2897, 0.8111], ["O", "8b", 0.0793, 0.0362, 0.1783], ["O", "8b", 0.1533, 0.3461, 0.0219], ["O", "8b", 0.1698, 0.2776, 0.535], ["O", "8b", 0.2402, 0.0287, 0.8212]], "relaxed_in": "r²SCAN+rVV10", "starting_structure": "a measured one from the Crystallography Open Database"}, "ground_state": {"method": "r²SCAN+rVV10", "program": "our DFT code", "energy_above_hull_meV_per_atom": 8, "magnetic_order": "none"}, "notes_on_the_results": {"notes": ["VASP then ran HSE06 on five of the defect's structures and on the perfect cell, with the atoms held. Those are the states that were stable in r²SCAN or might become so, with any other spin that lay lowest in PBEsol but that neither of the two could hold, and the hybrid hasn't tested any other charge. The valence-band top is the perfect cell's highest level, moved by r²SCAN's step from its k-point to the true top, and the gap of 2.7 eV is HSE06's by our DFT code. These values leave out spin–orbit coupling, which widens the ground state's gap by 0.08 eV.", "As the Fermi level rises through the gap, the defect's charge goes from 0 to −1. (0/−1) lies 1.97 eV above the valence-band top and 0.70 eV below the conduction-band bottom. No positive state was found to be stable in the gap (though the crossing (+1/0) lies only 0.07 eV inside the valence band).", "Counting from the valence-band top, the study from r²SCAN+rVV10's energies, in the same gap, has (+1/0) at 0.73 eV; (0/−1) at 2.36 eV.", "At a charge of 0, with two unpaired electrons and 94% of the atoms' spin on one Co, it has 4 O at 1.84 to 1.87 Å, where Au had 4 O at 1.99 Å, and lies 0.4 Å off the site. At a charge of −1, with three unpaired electrons and 93% of the atoms' spin on one Co, it has 5 O at 1.94 to 2.29 Å, where Au had 4 O at 1.99 Å, and lies 0.4 Å off the site.", "In HSE06 some of the charge is in a band at a charge of −2, so that state is left out.", "At a charge of +4 the run of a structure that isn't among the stable ones in r²SCAN didn't finish soundly, and is left out.", "At a charge of −1, HSE06 leaves a force of 0.9 eV/Å, net of any in the perfect cell, on an atom, so that state might gain up to some tenths of an eV by relaxing.", "HSE06 often makes so wide a gap too narrow, by a few tenths of an eV or, in the widest, by over 2 eV, so levels may lie further from one edge or both than is given, and one just inside the true gap may be missed."]}, "run_times": {"this_property": ["Our DFT code, r²SCAN single point (30 atoms, 24 k-points): 29 s on 4 vCPUs (AMD EPYC).", "Our DFT code, r²SCAN single point (30 atoms, 96 k-points): 18 s on 16 vCPUs (AMD EPYC).", "Our DFT code, r²SCAN single point with band energies (30 atoms, 24 k-points, bands at 49 k-points): 26 s on 16 vCPUs (AMD EPYC).", "Our DFT code, r²SCAN single point with band energies, 2 runs (30 atoms): 30 s (24 k-points, bands at 8 k-points) and 31 s (48 k-points, bands at 4 k-points) on 4 vCPUs.", "Our DFT code, HSE06 single point (30 atoms, 48 k-points): 2.3 min on 32 vCPUs (AMD EPYC).", "Our DFT code, r²SCAN DFPT Γ-point phonons, permittivity and Born charges with their ground state (30 atoms, 48 k-points, further k-points of its own for the field's response): 12 s on one H100 GPU.", "pydefect, finite-size charge corrections, 46 runs: 2 to 4 s each on 4 vCPUs, summing to 1.8 min.", "Its runs, timed or not, include those on the perfect crystal, and the semilocal search for the defect's structures."]}}